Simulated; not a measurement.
{"formula": "Mn5Rh6In", "space_group": "Immm", "property": "plasma frequency and Fermi velocity", "method": {"name": "r²SCAN", "program": "The DFT code and BoltzTraP2 26.3.1", "known_error": "In our tests on 28 metals, its plasma frequencies missed the measured ones by 13% in the median and were mostly too high, most of all in the magnets Fe and FeSn, at 1.7 and 2.6 times the measured."}, "notes": ["BoltzTraP2 interpolated the bands from 1881 irreducible k-points. The sums over the Fermi surface are at 300 K, without spin–orbit coupling. The plasma frequency is Drude's, unscreened. All electrons are taken to have one mean free path λ, which isn't calculated. Correlations that make electrons heavier are left out.", "These are the figures of the magnetic order that is given, and can change much with that order.", "The remaining notes are on the crystal's structure and ground state.", "r²SCAN can give a metal moments that are too large, or that the real one lacks, and can choose the wrong order.", "r²SCAN's large moments on Mn made several metals' volumes over 5% too large in our tests."], "values": {"plasma_frequency_eV": 3.04, "rms_fermi_velocity_1e5_m_per_s": 2.99, "resistivity_times_mean_free_path_1e-16_ohm_m2": 17.6, "lowest_plasma_frequency_eV": 1.94, "highest_plasma_frequency_eV": 3.6, "resistivity_times_mean_free_path_along_best_axis_1e-16_ohm_m2": 12.6, "resistivity_times_mean_free_path_along_worst_axis_1e-16_ohm_m2": 38.3}, "structure": {"cell": {"a": 4.292, "b": 6.233, "c": 12.945}, "sites": [["Mn", "2a", 0, 0, 0], ["Mn", "4i", 0, 0, 0.3346], ["Mn", "4j", 0.5, 0, 0.1675], ["Rh", "4h", 0, 0.2602, 0.5], ["Rh", "8l", 0, 0.243, 0.1705], ["In", "2d", 0.5, 0, 0.5]], "relaxed_in": "r²SCAN", "starting_structure": "a calculated one from the Alexandria database"}, "ground_state": {"method": "r²SCAN", "program": "dft", "energy_above_hull_meV_per_atom": 6, "magnetic_order": "antiferromagnetic"}, "notes_on_the_results": {"notes": ["The plasma frequency is 3.60 eV along b, 3.32 along a and 1.94 along c, with a root mean square of 3.04. On their own k-mesh, these sums have 0.57 states per eV and atom at the Fermi level.", "The resistivity times λ is 12.6 × 10⁻¹⁶ Ω m² along b, 15.5 along a and 38.3 along c, with a harmonic mean of 17.6."]}, "run_times": {"this_property": ["r²SCAN single point with band energies, 24 runs (24 atoms, 270 k-points, spin-polarised): from 47 s (bands at 184 k-points) to 3.2 min (bands at 160 k-points) on 16 vCPUs, summing to 46 min.", "BoltzTraP2, band interpolation and Boltzmann transport, 5 runs (24 atoms, 28 bands): from 6 s (288 irreducible k-points) to 26 s (1,881 irreducible k-points) on 4 vCPUs (AMD EPYC), summing to 54 s.", "Together these used 12 vCPU-hours."]}}